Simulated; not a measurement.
{"formula": "LaErS3", "space_group": "Pnma", "property": "orbital make-up of the electronic states", "method": {"name": "r²SCAN, with Löwdin's projections of the states", "program": "our DFT code", "known_error": "In our tests on 61 crystals, our DFT code and VASP agreed within 0.05 eV on a centre and 1 point on a share nine times in ten, but another choice of orbitals often changes a share by 10 to 60% of itself, and typically moves a centre by 0.1 eV, or by 0.3 for an early metal's d and 0.7 for a metal's p."}, "notes": ["Our DFT code projects the states on free atoms' orbitals, made orthogonal by Löwdin's method, and our own script averages over energy, so counts and shares are approximate.", "A shell's centre is the mean energy of the middle 80% of its filled states, over all its element's atoms, and its marks are the means around their 10% and 90% points. Its count includes its share of the bonds, so a formally empty shell has one too.", "The shares of the highest filled and the lowest empty state are means over any states that are degenerate with them. Those within 0.3 eV can differ, since a flatter band nearby can outweigh that state.", "The rest of the states lies in shells that aren't named, such as most elements' outer s, or in no orbital, as between the atoms. Most metals' empty p shells aren't projected on, so their neighbours' counts and shares take in part of that weight.", "The d shells of La and Er are wide enough to take in part of the neighbours' states, so their weight in the filled states can be too high.", "The f shell of La is empty in the free atom, so its count is mixed in from other states, and its weight in the filled states depends much on the projection.", "r²SCAN puts the empty f levels of La too low, so their share of the lowest empty states can be too high.", "The remaining notes are on the crystal's structure and ground state.", "Er is calculated as trivalent, with its 4f electrons held in the core, so their moment and levels are left out. Its PAW file is pslibrary's, regenerated with an added f projector that was set by agreement with VASP.", "The gap in r²SCAN is typically 20 to 30% too narrow, by our tests."], "values": {"filled_shells": {"La 5d": {"electrons_per_atom": 1.7, "centre_eV": null, "lower_mark_eV": null, "upper_mark_eV": -1.2}, "La 4f": {"electrons_per_atom": 0.2, "centre_eV": -1.61, "lower_mark_eV": -4.8, "upper_mark_eV": -0.6}, "Er 5d": {"electrons_per_atom": 1.8, "centre_eV": null, "lower_mark_eV": null, "upper_mark_eV": -1.2}, "S 3p": {"electrons_per_atom": 4.7, "centre_eV": -2.06, "lower_mark_eV": -3.5, "upper_mark_eV": -0.8}}, "shares_within_0.3_eV_of_the_valence_band_top_percent": {"S 3p": 91, "Er 5d": 3, "La 4f": 2, "La 5d": 2, "the rest": 3}, "shares_within_0.3_eV_of_the_conduction_band_bottom_percent": {"La 5d": 52, "Er 5d": 28, "S 3p": 7, "La 4f": 5, "the rest": 7}, "shares_of_the_highest_filled_state_percent": {"S 3p": 93, "La 4f": 2, "Er 5d": 1, "La 5d": 1, "the rest": 2}, "shares_of_the_lowest_empty_state_percent": {"La 5d": 55, "Er 5d": 29, "S 3p": 6, "La 4f": 3, "the rest": 7}}, "structure": {"cell": {"a": 16.49, "b": 4.003, "c": 21.485}, "sites": [["La", "4c", 0.158, 0.25, 0.2461], ["La", "4c", 0.1937, 0.25, 0.9205], ["La", "4c", 0.3292, 0.25, 0.087], ["Er", "4c", 0.0654, 0.25, 0.4207], ["Er", "4c", 0.0953, 0.25, 0.7495], ["Er", "4c", 0.4431, 0.25, 0.569], ["S", "4c", 0.0428, 0.25, 0.5523], ["S", "4c", 0.1585, 0.25, 0.0622], ["S", "4c", 0.2086, 0.25, 0.4821], ["S", "4c", 0.2308, 0.25, 0.6785], ["S", "4c", 0.3237, 0.25, 0.315], ["S", "4c", 0.3546, 0.25, 0.8516], ["S", "4c", 0.4411, 0.25, 0.4422], ["S", "4c", 0.4494, 0.25, 0.6928], ["S", "4c", 0.4635, 0.25, 0.1822]], "relaxed_in": "r²SCAN", "starting_structure": "a measured one from the Crystallography Open Database"}, "ground_state": {"method": "r²SCAN", "program": "our DFT code", "energy_above_hull_meV_per_atom": 0, "magnetic_order_without_4f_moments": "none"}, "notes_on_the_results": {"notes": ["Part of La 5d lies far down, among the s bands, which pull its lower mark down to −11.7 eV, and can pull its centre too, which comes out at −3.45 eV, so neither is given as a value.", "Part of Er 5d lies far down, among the s bands, which pull its lower mark down to −11.7 eV, and can pull its centre too, which comes out at −3.63 eV, so neither is given as a value.", "Energies are from the valence-band top, and states are counted down to −12 eV, or −17 for La 5d, Er 5d and S 3p. A shell may have gaps between its marks, so its centre is a mean and needn't be a level. Weight in a distant band can pull a mark far out, and the centre too."]}, "run_times": {"this_property": ["Our DFT code, r²SCAN single point with density of states (60 atoms, 54 k-points, 168-point k-mesh for the density of states): 12 min on 16 vCPUs (Intel Xeon)."]}}